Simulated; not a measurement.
{"formula": "Rb2PbCl4F2", "space_group": "C2/m", "property": "electric field gradients and quadrupole couplings", "method": {"name": "r²SCAN+rVV10", "program": "dft", "known_error": "In our tests on 74 crystals, 83 quadrupole couplings of various elements lay typically 10% from the measured ones, and within 25% four times in five, though small ones can be far off."}, "notes": ["The gradients are for atoms at rest. Vzz is the tensor's principal value of largest size. A coupling is the size of eQVzz/h, for the isotope's tabulated quadrupole moment Q (Stone, IAEA, INDC(NDS)-0833, 2021).", "Spin–orbit coupling is left out, which can move the gradients at and beside Pb. In our tests it moved some heavy elements' by next to nothing, and Bi's in Bi₂Se₃ by over half.", "We haven't compared a gradient at Pb with measurement, so the known error doesn't cover it.", "The remaining notes are on the crystal's structure and ground state.", "The gap of a halide in r²SCAN+rVV10 is typically 25 to 35% too narrow, by our tests."], "values": {"sites": {"Rb": {"Vzz_1e21_V_per_m2": -3.08, "asymmetry": 0.72, "isotope": "87Rb", "quadrupole_coupling_size_MHz": 9.95, "highest_NQR_line_MHz": 5.39}, "Pb": {"Vzz_1e21_V_per_m2": -3.58, "asymmetry": 0.45}, "Cl": {"Vzz_1e21_V_per_m2": 18.4, "asymmetry": 0.09, "Vzz_axis": "towards a neighbouring Pb", "isotope": "35Cl", "quadrupole_coupling_size_MHz": 36.3, "highest_NQR_line_MHz": 18.2}, "F": {"Vzz_1e21_V_per_m2": 13.8, "asymmetry": 0.13}}}, "structure": {"cell": {"a": 11.386, "b": 7.089, "c": 5.716, "beta": 101.47}, "sites": [["Rb", "4i", 0.3306, 0, 0.6791], ["Pb", "2a", 0, 0, 0], ["Cl", "8j", 0.0987, 0.2549, 0.7997], ["F", "4i", 0.1494, 0, 0.282]], "relaxed_in": "r²SCAN+rVV10", "starting_structure": "a calculated one from the Alexandria database"}, "ground_state": {"method": "r²SCAN+rVV10", "program": "dft", "energy_above_hull_meV_per_atom": 28, "magnetic_order": "none"}, "notes_on_the_results": {"notes": ["Among the atoms of Cl, Vzz lies along 2 different directions.", "By Löwdin's projections, Cl's p orbital along the axis of Vzz holds 1.62 electrons, and the two across it 1.94 each on average. These counts move charge from anions to cations, so they compare only between sites with like neighbours, and to about 0.03 electron. In our tests such counts followed large changes of a gradient, but not always those of about 10%."]}, "run_times": {"this_property": ["r²SCAN+rVV10 single point with electric field gradients (9 atoms, 192 k-points): 10 s on 16 vCPUs (Intel Xeon).", "r²SCAN+rVV10 single point (9 atoms, 192 k-points): 12 s on 16 vCPUs (Intel Xeon).", "Together these used 5.9 vCPU-minutes."]}}